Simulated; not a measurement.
{"formula": "CaGeTe2", "space_group": "Pm", "property": "spin–orbit splittings at the band edges", "method": {"name": "r²SCAN with spin–orbit coupling", "program": "dft", "known_error": "In our tests on 11 semiconductors with no atom heavier than tellurium, r²SCAN's split-off energies were typically 5% under the measured ones (in Carrier and Wei, arXiv:cond-mat/0403409), while its gaps are usually too narrow, and its spin splittings have had only one test against measurement (Sakano et al., arXiv:1205.3005)."}, "notes": ["The bands, and so the gap, were made self-consistent with spin–orbit coupling, with no atom moved.", "The ground state's gap with the coupling is from another run, whose band edges were sought in another way.", "Coordinates of k are in the reciprocal axes of the conventional cell.", "The remaining notes are on the crystal's structure and ground state.", "Without spin–orbit coupling, a narrow gap in r²SCAN+rVV10 of a compound of Sb, Te, Hg or Tl can be too wide as well as too narrow."], "structure": {"cell": {"a": 4.486, "b": 4.326, "c": 6.294, "beta": 92.11}, "sites": [["Ca", "1a", 0, 0, 0], ["Ge", "1b", 0.4257, 0.5, 0.5452], ["Te", "1a", 0.0147, 0, 0.5034], ["Te", "1b", 0.4964, 0.5, 0.988]], "relaxed_in": "r²SCAN+rVV10", "starting_structure": "a calculated one from the Alexandria database"}, "values": {"r²SCAN_gap_without_the_coupling_eV": 1.09, "r²SCAN_gap_with_the_coupling_eV": 0.93, "valence_top_at": "near k = (0.5, 0.05, 0)", "conduction_bottom_at": "near k = (0.48, 0.05, 0.46)", "valence_spin_splitting_meV": 210, "valence_spin_splitting_coefficient_α_eV_Å": 1.9, "conduction_spin_splitting_meV": 100}, "ground_state": {"method": "r²SCAN+rVV10", "program": "dft", "energy_above_hull_meV_per_atom": 47, "magnetic_order": "none"}, "notes_on_the_results": {"notes": ["Without the coupling, neither edge is a threefold level that lies clear of the other bands, so no split-off energy is given.", "Spins at the valence edge: the band's two branches lie 214 meV apart. The edge lies 0.068 Å⁻¹ from the zone-boundary point k = (0.5, 0, 0), where time reversal makes them meet, and 93 meV higher than the band there. Near that point they part by 2αk, with a linear coefficient α of 1.94 eV Å along [0 1 0] and next to nothing across it. The spins keep mostly to one axis, roughly along [0 0 1]. Their component along it makes up 100% of their squared length, with each direction of k weighted by its splitting squared. Rashba's pattern makes up 45% of the spins' squared length, with the same weights.", "Spins at the conduction edge: the band's two branches lie 100 meV apart. The edge lies 0.083 Å⁻¹ from the zone-boundary point k = (0.5, 0, −0.5), where time reversal makes them meet, and 118 meV lower than the band there. That is more than the splitting, so the edge has been moved by something else, and no linear coefficient describes it. Close to that point the band's branches part by 2αk, with α of 1.03 eV Å along [0 1 0], 0.69 roughly along [3 0 2], and next to nothing at right angles to both, which doesn't count as the edge's."]}, "run_times": {"this_property": ["r²SCAN single point, 2 runs (4 atoms): 8 s (72 k-points) and 13 s (288 k-points) on 4 vCPUs (AMD EPYC).", "r²SCAN single point with band energies, 5 runs (4 atoms, 72 k-points): from 8 s (bands at 31 k-points) to 18 s (bands at 160 k-points) on 4 vCPUs (AMD EPYC), summing to 59 s.", "r²SCAN+SOC single point with band energies (4 atoms, 72 k-points, with a search for the band edges over many further k-points): 21 s on 16 vCPUs (AMD EPYC).", "Together these used 11 vCPU-minutes."]}}